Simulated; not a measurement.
{"formula": "Mn2Ir9Zn", "space_group": "P4/mmm", "property": "Bader charges", "method": {"name": "r²SCAN, with Bader's analysis of the density", "program": "our DFT code", "known_error": "In our tests on over 100 crystals, our DFT code's and VASP's mean charges of an element differed by 0.01 e in the median, and by about 0.3 e at most, in perchlorates, where our DFT code's match a calculation with all the electrons."}, "notes": ["Sites are numbered by element in the order of the structure's list, and are given only where an element's atoms differ by 0.05 e or more.", "A Bader charge is not an oxidation state: in a salt it's usually smaller, and in an alloy it also counts how the atoms share the space.", "Our own script averages the atoms' charges, and gives any maximum of the density on a bond between two like atoms of a non-metal or metalloid to those atoms.", "Electrons between the atoms, as in an electride, count as an atom's unless the density has a maximum there.", "The values leave out spin–orbit coupling.", "The remaining notes are on the crystal's structure and ground state.", "r²SCAN can give a metal moments that are too large, or that the real one lacks, and can choose the wrong order."], "caution": "The crystal's structure or ground state is in some doubt; see the notes after the results.", "structure": {"cell": {"a": 3.829, "c": 11.428}, "sites": [["Mn", "2g", 0, 0, 0.3315], ["Ir", "1c", 0.5, 0.5, 0], ["Ir", "2e", 0, 0.5, 0.5], ["Ir", "2h", 0.5, 0.5, 0.3346], ["Ir", "4i", 0, 0.5, 0.1695], ["Zn", "1a", 0, 0, 0]], "relaxed_in": "r²SCAN", "starting_structure": "a calculated one from the Alexandria database"}, "values": {"mean_charges_e": {"Mn": 1.03, "Ir": -0.31, "Zn": 0.73}, "charges_of_unlike_sites_e": {"Ir1": -0.28, "Ir2": -0.33, "Ir3": -0.32, "Ir4": -0.3}, "mean_basin_volumes_Å3": {"Mn": 8.9, "Ir": 15.6, "Zn": 9.3}}, "ground_state": {"method": "r²SCAN", "program": "our DFT code", "energy_above_hull_meV_per_atom": 78, "magnetic_order": "antiferromagnetic"}, "notes_on_the_results": {"notes": ["The remaining notes are on the crystal's structure and ground state.", "In its magnetic order, a distortion strains the crystal by up to 0.3%, which is averaged out in the structure that is given."]}, "run_times": {"this_property": ["Our DFT code, r²SCAN single point with Bader charges (24 atoms, 300 k-points, spin-polarised): 91 s on 16 vCPUs (AMD EPYC)."]}}